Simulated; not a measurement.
{"title": "CH₃* → CH₂* + H*, at two bonded surface atoms (Ga–CH₃ and P–H) on GaP(110)", "sort": "decomposition of an adsorbed fragment", "process": "epitaxy on GaP from the vapour, or its doping, pretreatment or contamination", "equation": "CH₃* → CH₂* + H*", "surface": "GaP(110): unreconstructed, and the face of cleavage rather than the usual one of growth. It is clean but for the reacting site. The site is two bonded surface atoms (Ga and P), of which the first bears CH₃ and the second H. In the equation, * marks a group on the surface.", "series": [{"series": "decomposition of an adsorbed fragment, as the reaction changes (crystal: GaP; face: (110); cover of the other sites: none; site: two bonded surface atoms; other atom's group: H)", "what_changes": "the reaction", "here": "CH₃* → CH₂* + H*, at two bonded surface atoms (Ga–CH₃ and P–H)"}, {"series": "decomposition of an adsorbed fragment, as the crystal changes (reaction: CH₃* → CH₂* + H*; face: (110); cover of the other sites: none; site: two bonded surface atoms; other atom's group: H)", "what_changes": "the crystal", "here": "GaP, at two bonded surface atoms (Ga–CH₃ and P–H)"}], "method": {"slab": "The slab has 5 atomic layers, and was built at the bulk's r²SCAN+rVV10 lattice constants. Its lowest layer is held, as is the underside's ending of H. The top's reconstruction and cover were chosen, and weren't tested against others. For this record DFT relaxed all but the 24 held atoms of the slab's 77 (Ga₃₀P₃₀CH₁₆), in a periodic cell of 11.53 by 10.87 Å at 90° (1.25 nm²) that is 25 Å high. Any DFT that went into making the slab beforehand, as for its lattice constants, was done in our DFT code, another plane-wave PAW code.", "dft": "Plane-wave PAW DFT in VASP 6.6.1, with a cutoff of 500 eV, a 2×2 mesh of k-points shifted from Γ by 0.5 and 0.5 of a step, Gaussian smearing of 0.02 eV and a dipole correction. The PAW datasets are VASP's C_GW_new, Ga_d, H_GW and P_h, whose projectors are applied in real space on slabs. Structures were converged on r²SCAN+rVV10's own forces, to 0.03 eV/Å unless a doubt says otherwise, by our optimiser, in which a learned potential only chooses the next point, or for some of this step's minima by a preconditioned L-BFGS on DFT's forces alone. Each energy is then a single point from a fresh start, with its total moment held at a whole number. Where a closed shell on a slab had orbitals that polarise easily, or a narrow gap, a start with opposed moments was tried too, and a triplet if that won, if the gap was narrow or, in r²SCAN+rVV10, if one atom had filled and empty levels close together. A molecule with a small gap was tried at other total moments. Other methods began from r²SCAN+rVV10's moments, and on a slab kept an open shell's total. The lowest state is given, and that search can miss a lower one. The values in HSE06-D3(BJ), rev-vdW-DF2 and RPBE are such single points on r²SCAN+rVV10's structures, and not those methods' own minima or saddles. RPBE has no dispersion term, so can put a state that dispersion binds, as it does a large adsorbed molecule, far too high. Short launches in RPBE start each run, seed its spins, and print the charges of r²SCAN+rVV10's orbitals, which they then hold still. Their energies and forces, of which VASP can warn, aren't used.", "search": "Paths were searched with the potential PET-MAD (PET-MAD-S 1.6, learned from r²SCAN without spin), with D3(BJ) added. From 17 choices of reacting atoms it relaxed 96 poses with the bonds half made, tried to climb from 16 of them to saddles, and drove the bonds from 10 other starts, and found 10 paths, repeats included. The choices were of these sorts: the group's H moves to a surface P atom that is bonded to its site, and its C atom bonds to a surface P atom that is bonded to its site; the group's H moves to a surface P atom that is bonded to its site, and its C atom bonds to a surface Ga atom that is two bonds from its site; the group's H moves to a surface P atom that is bonded to its site, and its C atom bonds to a surface P atom that is three or more bonds from its site; the group's H moves to a surface Ga atom that is two bonds from its site, and its C atom bonds to a surface P atom that is bonded to its site; the group's H moves to a surface Ga atom that is two bonds from its site, and its C atom bonds to a surface Ga atom that is two bonds from its site; the group's H moves to a surface Ga atom that is two bonds from its site, and its C atom bonds to a surface P atom that is three or more bonds from its site; the group's H moves to a surface P atom that is three or more bonds from its site, and its C atom bonds to a surface P atom that is bonded to its site; the group's H moves to a surface P atom that is three or more bonds from its site, and its C atom bonds to a surface Ga atom that is two bonds from its site. 4 of the lowest paths were then tried in DFT. The record gives one that runs downhill from the gas if there is one, and otherwise the lowest, preferring those without side reactions. Each saddle has a negative curvature in DFT, and was followed down on both sides. A lower path, or another reaction altogether, may exist. For the product, DFT also began from a like step's form, with this step's elements put in and relaxed on a learned potential.", "zero_point_terms": "They are harmonic, from the vibrations of 14 atoms at and around the reacting bonds, with all the others held. Each is for r²SCAN+rVV10's own states, and needn't suit a method whose value is between others. DFT's are from central differences of 0.03 Å, which soften the turning of an X–H, so that a free H₂'s or HF's reads up to about 200i cm⁻¹. "}, "known_errors": ["This sort of step missed our check against measurements. Against a barrier that we estimated from the measured lifetime of SiH₃ on Si(001) and an assumed prefactor, with zero-point terms added and the lowest of our mechanisms, r²SCAN+rVV10 was 0.34 eV too low (36% of its size). On the same structures the error was 0.34 eV (37%) in HSE06-D3(BJ), 0.53 eV (56%) in rev-vdW-DF2, 0.40 eV (43%) in RPBE. These checks, and any counts of repeated searches, are from calculations in our DFT code, another code. On our DFT code's structures for 81 cases, VASP's barriers and energies differed from that code's by a mean 0.016 eV in r²SCAN+rVV10 (1.4% of their mean size), by 0.009 eV or less in HSE06-D3(BJ) and RPBE (under 1%), and by 0.031 eV in rev-vdW-DF2 (3%). In the 38 quickest of 64 cases that were repeated whole, r²SCAN+rVV10's values differed by a median 0.013 eV (1%). But three of those searches ended with another path or site, and had values up to fourfold, or 1.5 eV, apart.", "In 94 random steps of this kind, a second search with two to four times the tries found a path more than 0.1 eV lower, or one with no barrier, in 6, where barriers averaged 1.0 eV. Six slower ones hadn't ended, and neither search can find a mechanism that wasn't among its routes.", "In our DFT code, a finer k-mesh moved barriers and reaction energies by under 0.01 eV on average (under 1%), and by 0.17 eV at most.", "Energies are electronic ones, extrapolated to no smearing, with no zero-point, thermal or entropy terms and no spin–orbit coupling. They hold for this slab and coverage, and the slab's size wasn't varied for this case."], "reacting_bonds": {"site_and_mechanism": "the group's H moves to a surface P atom that is three or more bonds from its site, and its C atom bonds to a surface Ga atom that is two bonds from its site", "bonds_to_form": ["H75–P8", "C74–Ga4"], "bonds_to_break": ["C74–H75"]}, "outcome": "One saddle was found on the path.", "values": [{"quantity": "barrier", "definition": "The energy of the saddle less that of the surface before the step.", "eV": {"r²SCAN+rVV10": 3.03, "HSE06-D3(BJ)": 3.12, "rev-vdW-DF2": 2.8, "RPBE": 2.92}, "agreement": "The slab's 3 methods with dispersion span 0.32 eV, or 11% of r²SCAN+rVV10's value.", "zero_point_term_to_add_eV": {"r²SCAN+rVV10": -0.17}}, {"quantity": "reverse barrier", "definition": "The energy of the saddle less that of the path's end.", "eV": {"r²SCAN+rVV10": 0.84, "HSE06-D3(BJ)": 0.89, "rev-vdW-DF2": 0.79, "RPBE": 0.8}, "agreement": "The slab's 3 methods with dispersion span 0.10 eV, or 12% of r²SCAN+rVV10's value.", "zero_point_term_to_add_eV": {"r²SCAN+rVV10": -0.1}}, {"quantity": "reaction energy", "definition": "The energy of the path's end less that of the surface before the step. It's negative where the step releases energy. The product is the minimum in which this path ends, and may not be the lowest.", "eV": {"r²SCAN+rVV10": 2.18, "HSE06-D3(BJ)": 2.23, "rev-vdW-DF2": 2.01, "RPBE": 2.12}, "agreement": "The slab's 3 methods with dispersion agree on the sign, and span 0.22 eV, or 10% of r²SCAN+rVV10's value. RPBE, without dispersion, has the same sign as r²SCAN+rVV10.", "zero_point_term_to_add_eV": {"r²SCAN+rVV10": -0.08}}, {"quantity": "reaction energy to the lowest product found", "definition": "The same equation's energy, to the lowest product found, which DFT relaxed from a form that this or a like step had reached. This case's series take this value. Its route or site, before it relaxed: with the CH₂ inside the site's own Ga–P bond, and the H on a neighbouring Ga. In it P2 is bonded to H73, C74, Ga4 and Ga14; Ga4 is bonded to H75, P1, P16 and P2; Ga5 is bonded to C74, P3 and P17; C74 is bonded to H76, H77, P2 and Ga5; H75 is bonded to Ga4.", "eV": {"r²SCAN+rVV10": 1.05, "HSE06-D3(BJ)": 1.08, "rev-vdW-DF2": 1.05, "RPBE": 1.18}, "agreement": "The slab's 3 methods with dispersion agree on the sign, and span 0.03 eV, or 3% of r²SCAN+rVV10's value. RPBE, without dispersion, has the same sign as r²SCAN+rVV10."}], "rate_constants": {"about": "log₁₀ of rates in s⁻¹ over one saddle at one site, by harmonic transition-state theory. Each takes its method's energies, and r²SCAN+rVV10's quantum vibrations of the atoms that the zero-point terms cover, with those under 50 cm⁻¹ raised to that. The spread is that of the methods with dispersion. It isn't the whole error, since tunnelling, other paths, anharmonic motion and the other atoms' entropy are left out. None is given where a barrier is too low for the theory, or from a molecule that the method binds by under 3kT. They haven't been checked against measurements, and aren't rates of growth or etching.", "tables": [{"of": "From the surface before the step over the saddle.", "rates": [{"celsius": 400, "log10_per_second": {"r²SCAN+rVV10": -9.2, "HSE06-D3(BJ)": -10.0, "rev-vdW-DF2": -7.5, "RPBE": -8.4}, "spread_in_decades": 2.5}, {"celsius": 550, "log10_per_second": {"r²SCAN+rVV10": -5.3, "HSE06-D3(BJ)": -5.9, "rev-vdW-DF2": -3.9, "RPBE": -4.7}, "spread_in_decades": 2.0}, {"celsius": 700, "log10_per_second": {"r²SCAN+rVV10": -2.6, "HSE06-D3(BJ)": -3.1, "rev-vdW-DF2": -1.4, "RPBE": -2.0}, "spread_in_decades": 1.7}]}, {"of": "Backwards from the path's end over the saddle.", "rates": [{"celsius": 400, "log10_per_second": {"r²SCAN+rVV10": 7.6, "HSE06-D3(BJ)": 7.2, "rev-vdW-DF2": 8.0, "RPBE": 7.9}, "spread_in_decades": 0.8}, {"celsius": 550, "log10_per_second": {"r²SCAN+rVV10": 8.7, "HSE06-D3(BJ)": 8.3, "rev-vdW-DF2": 9.0, "RPBE": 8.9}, "spread_in_decades": 0.7}, {"celsius": 700, "log10_per_second": {"r²SCAN+rVV10": 9.4, "HSE06-D3(BJ)": 9.1, "rev-vdW-DF2": 9.7, "RPBE": 9.6}, "spread_in_decades": 0.6}]}]}, "notes": ["HSE06-D3(BJ)'s exact exchange is on VASP's coarser grid (PRECFOCK = Fast). "], "states": {"about": "All of these are r²SCAN+rVV10's, unless a key names another method. An atom's number is its place in the cell, and a bonded neighbour is any atom within about 1.3 times the sum of the covalent radii, which at a saddle can be a mere contact. Energies count from the surface before the step, with any arriving gas far away. An imaginary wavenumber is from DFT's curvature along a direction that the optimiser's model gave, so its size is roughly a lower limit. Stiff vibrations are the harmonic ones above 1300 cm⁻¹, of the atoms around the reacting bonds alone. A slab's gap and edges are those of the whole thin slab at its k-points, surface states and underside included, so they aren't the material's own. Those points omit Γ, so they can overstate even the slab's gap, and serve only to compare states. The dipole is the whole cell's, and is positive where its positive end is on top. Bader's charges are from VASP's smooth valence density, in basins that critic2 found, and in tests lay up to 0.23 e from those of our DFT code (about 6% of Si's, and 10% of H's). ", "in_order": [{"state": "the surface before the step", "is": "a minimum", "energy_eV": 0.0, "lengths_Å": {"H75–P8": 3.03, "C74–Ga4": 4.77, "C74–H75": 1.09}, "stiff_vibrations_per_cm": [1434, 1438, 2390, 3017, 3111, 3121], "bonded_neighbours_Å": {"Ga4": "P1 2.27, P16 2.29, P2 2.33", "P8": "Ga10 2.31, Ga11 2.31, Ga20 2.38", "C74": "H75 1.09, H77 1.09, H76 1.09, Ga5 1.97", "H75": "C74 1.09"}, "bader_charges_e": {"Ga4": 0.8, "P8": -0.77, "C74": -0.37, "H75": 0.01}, "gap_eV": {"r²SCAN+rVV10": 1.9, "HSE06-D3(BJ)": 2.38}, "band_edges_from_the_vacuum_eV": {"r²SCAN+rVV10": {"highest_filled": -5.62, "lowest_empty": -3.71}, "HSE06-D3(BJ)": {"highest_filled": -5.88, "lowest_empty": -3.49}}, "dipole_e_Å": -0.14}, {"state": "the path's start", "is": "a minimum", "energy_eV": 0.0, "lengths_Å": {"H75–P8": 2.98, "C74–Ga4": 4.71, "C74–H75": 1.09}}, {"state": "the saddle", "is": "a saddle", "energy_eV": 3.03, "lengths_Å": {"H75–P8": 1.55, "C74–Ga4": 2.8, "C74–H75": 1.8}, "angles_deg": {"C74–H75–P8": 161, "H75–C74–Ga4": 84}, "imaginary_wavenumber_per_cm": 665, "stiff_vibrations_per_cm": [1411, 2399, 2983, 3035], "bonded_neighbours_Å": {"Ga4": "P2 2.33, P16 2.34, P1 2.42", "P8": "H75 1.55, Ga10 2.33, Ga11 2.34, Ga20 2.40", "C74": "H77 1.10, H76 1.10, Ga5 2.00", "H75": "P8 1.55"}, "bader_charges_e": {"Ga4": 0.83, "P8": -0.6, "C74": -0.58, "H75": 0.04}, "gap_eV": {"r²SCAN+rVV10": 1.62, "HSE06-D3(BJ)": 2.07}, "dipole_e_Å": -0.13}, {"state": "the path's end", "is": "a minimum", "energy_eV": 2.18, "lengths_Å": {"H75–P8": 1.41, "C74–Ga4": 2.09, "C74–H75": 2.73}, "stiff_vibrations_per_cm": [1375, 2390, 2444, 3004, 3085], "bonded_neighbours_Å": {"Ga4": "C74 2.09, P2 2.36, P16 2.41, P1 2.50", "P8": "H75 1.41, Ga11 2.34, Ga10 2.34, Ga20 2.44", "C74": "H77 1.09, H76 1.10, Ga4 2.09, Ga5 2.09", "H75": "P8 1.41"}, "bader_charges_e": {"Ga4": 0.94, "P8": -0.17, "C74": -0.65, "H75": -0.4}, "gap_eV": {"r²SCAN+rVV10": 1.69, "HSE06-D3(BJ)": 2.17}, "dipole_e_Å": -0.06}]}, "structures": {"about": "Positions in Å of the reacting groups and the atoms that hold them, with the vacuum along +z. The slab is periodic in its plane, so two bonded atoms may be printed a cell apart. The minima and saddles are r²SCAN+rVV10's.", "the path's start": "P1 -0.02 1.11 15.19; P2 3.88 1.37 14.86; Ga4 1.78 2.34 14.55; Ga5 5.94 2.68 15.12; P8 3.83 6.59 15.16; Ga10 1.91 7.70 14.53; Ga11 5.77 7.71 14.56; P16 1.92 4.05 13.02; Ga20 3.90 5.37 13.12; C74 5.70 3.67 16.81; H75 4.79 4.28 16.77; H76 5.62 2.96 17.63; H77 6.55 4.33 16.99", "the saddle": "P1 0.11 1.32 15.27; P2 3.89 1.15 14.72; Ga4 2.11 2.64 14.88; Ga5 5.60 2.77 15.11; P8 3.81 6.61 14.93; Ga10 1.78 7.68 14.52; Ga11 5.87 7.66 14.55; P16 1.95 4.04 13.01; Ga20 3.87 5.36 12.88; C74 4.29 3.65 16.32; H75 3.76 5.22 15.63; H76 3.90 2.88 17.01; H77 4.64 4.46 16.98", "the path's end": "P1 0.15 1.33 15.27; P2 3.85 0.97 14.62; Ga4 2.26 2.65 15.09; Ga5 5.43 2.66 15.10; P8 3.84 6.87 14.79; Ga10 1.72 7.81 14.50; Ga11 5.97 7.81 14.50; P16 1.97 3.98 13.11; Ga20 3.85 5.34 12.90; C74 3.84 3.31 16.28; H75 3.85 6.02 15.91; H76 3.84 2.61 17.13; H77 3.83 4.31 16.71"}, "run_times": ["relaxations with the learned potential PET-MAD and D3(BJ) (77 atoms): 30 s on 8 vCPUs (AMD EPYC).", "search for the step's paths with the learned potential PET-MAD and D3(BJ) (77 atoms): 2,066 s on 16 vCPUs (AMD EPYC).", "r²SCAN+rVV10 relaxation in VASP, with the learned potential PET-MAD choosing the steps, 3 runs (77 atoms): 816 to 1,002 s each on 32 vCPUs (AMD EPYC, Intel Xeon).", "r²SCAN+rVV10 single point in VASP, after a rough start in RPBE, 7 runs (77 atoms): 447 to 749 s each on 32 vCPUs (AMD EPYC, Intel Xeon).", "r²SCAN+rVV10 search for saddles and their ends in VASP, with the learned potential PET-MAD choosing the steps (77 atoms): 11,292 s on 32 vCPUs (Intel Xeon).", "r²SCAN+rVV10 relaxation in VASP, by a preconditioned L-BFGS (77 atoms): 1,415 s on 32 vCPUs (AMD EPYC).", "rev-vdW-DF2 single point in VASP, after a rough start in RPBE, 4 runs (77 atoms): 198 to 745 s each on 32 vCPUs (AMD EPYC, Intel Xeon).", "RPBE single point in VASP, after a rough start in RPBE, 4 runs (77 atoms): 158 to 808 s each on 32 vCPUs (AMD EPYC, Intel Xeon).", "HSE06-D3(BJ) single point in VASP, after a rough start in RPBE, 4 runs (77 atoms): 1,766 to 3,103 s each on 32 vCPUs (AMD EPYC, Intel Xeon).", "r²SCAN+rVV10 force constants by finite differences in VASP, 3 runs (77 atoms): 13,346 to 18,289 s each on 32 vCPUs (AMD EPYC).", "search for the lowest product with the learned potential PET-MAD and D3(BJ) (77 atoms): 160 s on 16 vCPUs (Intel Xeon)."]}